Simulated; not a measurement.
{"material": "amorphous SiO₂/largely crystalline HfO₂ with an oxide layer of 75% V and 25% Be", "family": "dipole layers between amorphous silica and largely crystalline hafnia", "design": {"dopant": "Be", "codopant": "V", "share": 75}, "added_cations_1e14_per_cm2": {"Be": 1.81, "V": 5.44}, "method": "Learned potentials made this structure. NEP89 quenched the two films, and PET-MAD relaxed them, and then, with every mass set to 25 u, melted the middle of the stack at 5000 K, held it at 3200 K for 4.5 ps, cooled it to 1400 K in 9 ps and then to 100 K, and relaxed it. r²SCAN at 500 eV (PAW, Γ point, dipole correction) then relaxed it for up to 12 steps, towards 0.12 eV/Å. Atoms tagged 0 stayed where the potentials put them, and those tagged 2 moved as one body. The undoped stacks' and crystalline oxides' values were calculated beforehand in the DFT code, with the same PAW files. A threshold shift is the vacuum step of a blank, which is the same stack with a layer of HfO₂, less this stack's.", "check_against_measurements": "This method missed its check: for six elements, differences between mean shifts were 0.32 V off, where 0.25 was allowed and predicting no change gives 0.44. That supports a large change's direction, and not its size. The other quantities are unchecked. No measured shift was compared for Be. No measured shift was compared for V.", "limits": "There is no silicon channel, gate metal or fixed charge, and the layer was put at the interface by hand. The potentials have no explicit long-range electrostatics. PET-MAD's energies favour large dipoles more than r²SCAN's do, so it probably exaggerates differences between layers. The slab's free faces can set its gap. The melt's height is fixed by an assumed volume for each oxide, which the added thickness mostly repeats.", "note": "This is one small glass. Its step scatters from glass to glass by 0.6 to 1.2 V, depending on the layer, so only the mean of many is a prediction. A state's shares are as the DFT code divides it among the atoms, and another division would give other shares.", "zero_of_the_shifts": "The blank only adds HfO₂ to HfO₂, which should shift nothing, yet its vacuum step lies 0.26 ± 0.05 V from that of the stack with no layer, for an unknown cause. So the zero of these shifts is unsure by about that much, and those from the blank were mostly more negative than the measured ones.", "threshold_shift_of_all_cells_V": {"mean": 0.0, "standard_error": 0.072, "cells": 127, "mean_from_the_stack_with_no_layer": 0.265}, "r2SCAN": {"vacuum_step_hafnia_less_silica_eV": -2.173, "slab_gap_eV": 1.848, "highest_filled_state_shares": {"Si": 0.03, "O": 0.94, "Hf": 0.0, "V": 0.02, "Be": 0.01}, "lowest_empty_state_shares": {"Si": 0.0, "O": 0.24, "Hf": 0.03, "V": 0.72, "Be": 0.0}, "threshold_shift_V": 0.389, "largest_force_left_eV_per_angstrom": 0.208, "dopants": {"Be": {"effective_coordination_number": 3.43, "oxygen_bond_angstrom": 1.582, "share_of_its_oxygens_on_Si": 0.14, "share_of_its_oxygens_on_Hf": 0.57}, "V": {"effective_coordination_number": 3.85, "oxygen_bond_angstrom": 1.725, "share_of_its_oxygens_on_Si": 0.28, "share_of_its_oxygens_on_Hf": 0.56}}, "Si_O_Si_bridges": 41, "oxygens_on_one_Si": 13, "O_O_bonds": 0}, "structure_from_the_learned_potentials": {"cell_angstrom": [10.5, 10.5, 30.0], "elements": "Si Si Si O O Si O Si O O O O O Si O Si O Si O O O Si O O Si O O O O O Si Si Si O Si Si O Si O O O O Si O Si O O O O O Si Si O O O Si Si O O O Si O O Si O O O O O O O O O O Hf O Hf Hf Hf O O Hf O O O O O O Hf Hf O Hf Hf O O Hf Hf O O Hf Hf Hf O O O Hf O Hf O Hf Hf O O O O O Hf O O Hf O O O O O O O O O O Hf O O O O O Hf O O Hf O O O Hf O O O V O V Be O O O O O O V O O O O O V V O Be O V", "tags": "0111111110000101010111011111001000110011111001111100000000010000100101112111222211211221122121221212212121112212111211221111212112112221212222211111111111111111111111111", "positions_angstrom": [[6.223, 4.49, 6.823], [6.718, 2.386, 8.948], [9.223, 1.715, 10.067], [5.338, 4.53, 11.794], [2.346, 0.1, 16.37], [1.614, 5.612, 10.882], [0.885, 5.114, 9.521], [5.647, 9.785, 16.194], [0.728, 5.451, 12.164], [4.187, 0.811, 6.172], [7.568, 8.087, 6.274], [6.368, 3.982, 8.351], [7.666, 4.291, 6.075], [3.613, 7.529, 11.665], [9.73, 7.758, 7.755], [6.289, 3.232, 11.972], [4.166, 2.169, 8.367], [4.183, 2.295, 13.84], [9.373, 4.705, 8.01], [0.06, 0.832, 9.923], [4.798, 10.381, 17.444], [3.373, 0.045, 11.914], [4.89, 8.663, 6.628], [3.74, 6.37, 12.815], [9.345, 6.344, 16.962], [6.457, 6.252, 13.683], [7.796, 5.846, 16.871], [8.323, 0.84, 11.12], [3.679, 10.112, 8.466], [10.27, 10.38, 7.483], [8.406, 9.732, 10.784], [9.988, 9.17, 8.497], [6.169, 7.696, 7.083], [6.127, 0.39, 8.648], [6.413, 7.663, 10.314], [3.841, 4.812, 12.331], [9.416, 6.224, 5.726], [9.2, 7.764, 6.221], [9.744, 3.228, 10.344], [2.909, 4.627, 11.029], [3.723, 9.01, 12.332], [9.896, 9.26, 11.346], [0.67, 9.938, 10.52], [8.571, 9.499, 9.174], [10.389, 3.931, 9.022], [4.853, 7.471, 10.646], [8.275, 2.005, 8.74], [5.897, 6.61, 18.71], [2.245, 7.156, 10.845], [7.049, 8.958, 11.145], [9.216, 4.729, 6.379], [3.746, 9.859, 6.846], [6.428, 7.874, 8.707], [5.076, 3.48, 6.218], [2.205, 9.547, 6.305], [0.645, 10.102, 6.15], [0.906, 2.618, 6.48], [0.977, 9.071, 9.117], [0.717, 1.18, 5.678], [6.341, 2.526, 10.504], [3.995, 2.358, 6.746], [5.842, 6.102, 6.785], [2.51, 2.918, 6.354], [4.596, 0.791, 9.129], [4.247, 0.717, 10.717], [0.59, 2.769, 8.1], [10.373, 3.712, 5.804], [1.844, 10.379, 11.458], [10.183, 8.895, 5.455], [7.286, 6.437, 10.908], [5.653, 2.269, 13.114], [10.351, 4.269, 14.399], [9.748, 4.621, 22.723], [4.573, 9.672, 14.966], [6.366, 2.334, 20.406], [2.747, 5.739, 18.922], [0.999, 0.486, 23.016], [6.248, 8.394, 24.113], [2.744, 3.148, 24.115], [6.248, 9.868, 22.724], [4.549, 5.98, 20.812], [9.894, 2.386, 20.416], [6.248, 1.896, 22.53], [1.02, 0.898, 20.877], [4.564, 0.801, 20.711], [4.496, 1.851, 24.488], [0.998, 1.856, 24.488], [4.558, 3.378, 20.701], [0.796, 4.858, 18.751], [9.748, 3.15, 24.116], [2.749, 9.871, 22.73], [9.622, 7.253, 20.451], [6.245, 3.146, 24.115], [8.086, 0.661, 20.898], [0.998, 7.104, 24.489], [9.751, 8.399, 24.117], [2.79, 2.024, 16.841], [2.748, 1.898, 22.53], [2.48, 8.795, 19.256], [4.498, 0.484, 23.015], [4.496, 5.733, 23.009], [4.16, 9.928, 19.258], [6.251, 7.144, 22.526], [8.05, 3.202, 20.998], [7.994, 1.851, 24.487], [0.845, 10.183, 19.132], [7.901, 5.947, 20.779], [2.888, 2.241, 20.362], [7.999, 7.101, 24.482], [0.997, 5.738, 23.013], [6.186, 7.496, 20.51], [0.994, 4.298, 24.542], [4.172, 2.21, 15.451], [9.487, 4.153, 19.344], [8.982, 6.19, 13.213], [4.496, 4.292, 24.536], [8.465, 0.961, 17.057], [0.916, 6.166, 20.759], [9.754, 1.9, 22.532], [2.749, 8.397, 24.115], [2.598, 0.865, 18.839], [1.243, 3.414, 20.234], [3.193, 8.076, 16.593], [1.328, 8.765, 14.729], [7.996, 4.294, 24.538], [9.994, 1.253, 18.716], [9.75, 9.871, 22.729], [0.143, 8.881, 20.367], [3.735, 3.055, 18.41], [6.247, 4.618, 22.723], [2.791, 7.147, 20.392], [6.095, 8.185, 16.462], [4.499, 7.099, 24.482], [2.747, 7.148, 22.529], [9.759, 7.15, 22.529], [7.097, 1.184, 18.742], [7.997, 5.733, 23.011], [4.414, 8.457, 20.733], [2.745, 4.62, 22.727], [7.998, 0.483, 23.016], [4.5, 9.541, 24.54], [7.996, 9.543, 24.541], [1.0, 9.546, 24.545], [4.672, 4.723, 19.043], [6.154, 9.25, 19.269], [7.982, 8.528, 20.65], [8.659, 9.646, 18.277], [7.673, 10.036, 19.555], [9.639, 10.396, 15.717], [2.926, 9.23, 15.533], [10.228, 5.296, 13.207], [1.35, 3.414, 17.461], [6.576, 4.028, 19.216], [1.313, 2.316, 15.349], [5.035, 5.369, 16.769], [10.455, 5.186, 16.778], [0.568, 8.995, 17.413], [6.176, 6.526, 16.988], [3.384, 1.026, 13.192], [9.172, 2.631, 16.268], [9.455, 7.551, 15.89], [3.485, 3.727, 13.476], [6.958, 0.191, 16.014], [0.149, 3.448, 15.806], [7.497, 5.739, 12.579], [7.675, 3.906, 12.44], [7.995, 4.475, 19.976], [9.8, 6.699, 18.504], [0.009, 8.965, 15.86]]}, "structure_after_r2SCAN": {"cell_angstrom": [10.5, 10.5, 30.0], "elements": "Si Si Si O O Si O Si O O O O O Si O Si O Si O O O Si O O Si O O O O O Si Si Si O Si Si O Si O O O O Si O Si O O O O O Si Si O O O Si Si O O O Si O O Si O O O O O O O O O O Hf O Hf Hf Hf O O Hf O O O O O O Hf Hf O Hf Hf O O Hf Hf O O Hf Hf Hf O O O Hf O Hf O Hf Hf O O O O O Hf O O Hf O O O O O O O O O O Hf O O O O O Hf O O Hf O O O Hf O O O V O V Be O O O O O O V O O O O O V V O Be O V", "tags": "0111111110000101010111011111001000110011111001111100000000010000100101112111222211211221122121221212212121112212111211221111212112112221212222211111111111111111111111111", "positions_angstrom": [[6.223, 4.49, 6.823], [6.725, 2.347, 8.883], [9.234, 1.723, 10.034], [5.443, 4.53, 11.827], [2.838, -0.298, 15.709], [1.68, 5.57, 10.835], [0.925, 5.083, 9.497], [6.009, 9.326, 15.812], [0.829, 5.417, 12.138], [4.187, 0.811, 6.172], [7.568, 8.087, 6.274], [6.368, 3.982, 8.351], [7.666, 4.291, 6.075], [3.611, 7.492, 11.638], [9.73, 7.758, 7.755], [6.359, 3.188, 11.886], [4.166, 2.169, 8.367], [4.318, 2.229, 13.742], [9.373, 4.705, 8.01], [0.084, 0.857, 9.929], [5.102, 9.862, 17.043], [3.387, 0.005, 11.883], [4.89, 8.663, 6.628], [3.817, 6.338, 12.777], [9.754, 5.986, 16.564], [6.635, 5.848, 14.091], [8.22, 5.441, 16.467], [8.327, 0.869, 11.095], [3.679, 10.112, 8.466], [10.27, 10.38, 7.483], [8.407, 9.761, 10.777], [9.988, 9.17, 8.497], [6.169, 7.696, 7.083], [6.127, 0.39, 8.648], [6.414, 7.696, 10.329], [3.915, 4.776, 12.296], [9.416, 6.224, 5.726], [9.2, 7.764, 6.221], [9.725, 3.241, 10.336], [3.009, 4.618, 10.972], [3.64, 8.95, 12.413], [9.893, 9.286, 11.344], [0.668, 9.948, 10.509], [8.571, 9.499, 9.174], [10.389, 3.931, 9.022], [4.84, 7.577, 10.631], [8.289, 1.988, 8.703], [6.282, 6.115, 18.196], [2.274, 7.121, 10.801], [7.047, 8.996, 11.136], [9.216, 4.729, 6.379], [3.746, 9.859, 6.846], [6.428, 7.874, 8.707], [5.076, 3.48, 6.218], [2.205, 9.547, 6.305], [0.645, 10.102, 6.15], [0.906, 2.618, 6.48], [0.977, 9.071, 9.117], [0.717, 1.18, 5.678], [6.326, 2.505, 10.432], [3.995, 2.358, 6.746], [5.842, 6.102, 6.785], [2.51, 2.918, 6.354], [4.596, 0.791, 9.129], [4.295, 0.642, 10.716], [0.59, 2.769, 8.1], [10.373, 3.712, 5.804], [1.873, 10.358, 11.421], [10.183, 8.895, 5.455], [7.191, 6.486, 11.107], [5.763, 2.195, 13.0], [10.453, 3.83, 14.063], [10.126, 4.14, 22.315], [5.098, 9.372, 14.473], [6.74, 1.857, 20.016], [3.134, 5.288, 18.508], [1.377, 0.004, 22.608], [6.626, 7.913, 23.705], [3.122, 2.666, 23.708], [6.626, 9.387, 22.316], [4.949, 5.484, 20.388], [10.302, 1.965, 20.029], [6.625, 1.414, 22.123], [1.406, 0.448, 20.482], [4.908, 0.311, 20.307], [4.874, 1.37, 24.08], [1.376, 1.375, 24.081], [4.94, 2.894, 20.298], [1.175, 4.448, 18.366], [10.125, 2.668, 23.708], [3.127, 9.39, 22.322], [9.988, 6.783, 20.061], [6.622, 2.665, 23.707], [8.413, 0.157, 20.512], [1.376, 6.623, 24.081], [10.129, 7.917, 23.71], [2.998, 1.57, 16.532], [3.126, 1.417, 22.122], [2.828, 8.316, 18.883], [4.875, 0.003, 22.607], [4.873, 5.251, 22.601], [4.518, 9.434, 18.862], [6.629, 6.663, 22.118], [8.436, 2.718, 20.596], [8.371, 1.37, 24.079], [1.161, 9.705, 18.76], [8.274, 5.459, 20.376], [3.264, 1.776, 19.94], [8.376, 6.62, 24.074], [1.375, 5.256, 22.605], [6.561, 6.953, 20.021], [1.372, 3.817, 24.134], [4.438, 2.09, 15.325], [9.878, 3.747, 18.979], [9.045, 5.958, 13.162], [4.874, 3.811, 24.129], [8.813, 0.538, 16.718], [1.295, 5.702, 20.357], [10.132, 1.419, 22.124], [3.126, 7.915, 23.708], [2.918, 0.369, 18.399], [1.636, 2.979, 19.854], [3.529, 7.669, 15.723], [1.543, 8.524, 14.164], [8.374, 3.812, 24.13], [10.357, 0.834, 18.352], [10.128, 9.389, 22.321], [0.497, 8.413, 20.013], [4.012, 2.596, 18.062], [6.625, 4.137, 22.316], [3.179, 6.667, 19.985], [6.396, 7.716, 16.068], [4.877, 6.618, 24.074], [3.124, 6.666, 22.121], [10.136, 6.669, 22.122], [7.42, 0.677, 18.377], [8.374, 5.252, 22.603], [4.806, 7.948, 20.302], [3.122, 4.139, 22.319], [8.375, 0.001, 22.608], [4.878, 9.06, 24.132], [8.374, 9.061, 24.133], [1.378, 9.065, 24.138], [5.069, 4.253, 18.596], [6.525, 8.738, 18.817], [8.332, 8.035, 20.253], [9.094, 9.21, 17.941], [8.022, 9.534, 19.176], [9.997, 10.088, 15.353], [3.356, 8.907, 14.752], [10.305, 5.028, 13.09], [1.583, 2.945, 17.124], [6.958, 3.536, 18.825], [1.53, 1.897, 15.003], [5.409, 4.793, 16.382], [10.872, 4.825, 16.362], [1.071, 8.709, 16.96], [6.541, 6.001, 16.36], [3.478, 0.966, 13.15], [9.434, 2.287, 16.024], [9.885, 7.217, 15.535], [3.583, 3.652, 13.404], [7.33, -0.273, 15.717], [0.389, 3.049, 15.478], [7.505, 5.62, 12.689], [7.76, 3.855, 12.333], [8.376, 3.994, 19.583], [10.208, 6.31, 18.108], [0.408, 8.665, 15.428]]}, "run_times": ["melt and quench of 2 cells with the learned potential PET-MAD, 64 runs (169 atoms): 3,076 to 5,686 s each on 4 vCPUs (AMD EPYC, Intel Xeon).", "r²SCAN relaxation, 127 runs (169 atoms): 107 to 1,197 s each on 16 vCPUs (AMD EPYC, Intel Xeon).", "HSE06 single point, 4 runs (169 atoms): 589 to 665 s each on 16 vCPUs (AMD EPYC)."]}